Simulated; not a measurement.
{"formula": "Ce5C2Cl9", "space_group": "P-1", "property": "Bader charges", "method": {"name": "r²SCAN+U (U = 1 eV on Ce), with Bader's analysis of the density", "program": "our DFT code", "known_error": "In our tests on over 100 crystals, our DFT code's and VASP's mean charges of an element differed by 0.01 e in the median, and by about 0.3 e at most, in perchlorates, where our DFT code's match a calculation with all the electrons."}, "notes": ["Sites are numbered by element in the order of the structure's list, and are given only where an element's atoms differ by 0.05 e or more.", "A Bader charge is not an oxidation state: in a salt it's usually smaller, and in an alloy it also counts how the atoms share the space.", "Our own script averages the atoms' charges, and gives any maximum of the density on a bond between two like atoms of a non-metal or metalloid to those atoms.", "The remaining notes are on the crystal's structure and ground state.", "In our tests on UO₂, CeO₂ and CeF₃, the gap in r²SCAN+U was about 1 to 3 eV too narrow (against the measured gaps in Chen and Kaltsoyannis, J. Phys. Chem. C 126, 11426, 2022; Lukens et al., Chemical Science, 2023; and Itoh et al., Journal of Luminescence, 2009).", "r²SCAN+U can choose the wrong magnetic order, or give one to a crystal that really has none."], "caution": "The crystal's structure or ground state is in some doubt; see the notes after the results.", "structure": {"cell": {"a": 8.673, "b": 8.816, "c": 11.936, "alpha": 90.64, "beta": 84.64, "gamma": 120.97}, "sites": [["Ce", "2i", 0.1131, 0.2942, 0.5069], ["Ce", "2i", 0.1526, 0.7337, 0.7414], ["Ce", "2i", 0.1932, 0.3965, 0.9932], ["Ce", "2i", 0.2099, 0.1122, 0.2166], ["Ce", "2i", 0.3937, 0.6288, 0.2699], ["C", "2i", 0.1413, 0.3274, 0.3105], ["C", "2i", 0.1608, 0.3575, 0.188], ["Cl", "1a", 0, 0, 0], ["Cl", "1h", 0.5, 0.5, 0.5], ["Cl", "2i", 0.0303, 0.6586, 0.2579], ["Cl", "2i", 0.1926, 0.1053, 0.7231], ["Cl", "2i", 0.1792, 0.7197, -0.0224], ["Cl", "2i", 0.226, 0.6743, 0.5046], ["Cl", "2i", 0.2166, 0.0415, 0.4479], ["Cl", "2i", 0.4185, 0.5785, 0.7701], ["Cl", "2i", 0.4534, 0.2841, -0.0305], ["Cl", "2i", 0.4742, 0.9894, 0.2299]], "relaxed_in": "r²SCAN+U (U = 1 eV on Ce)", "starting_structure": "a calculated one from the Materials Project"}, "values": {"mean_charges_e": {"Ce": 1.9, "C": -1.32, "Cl": -0.76}, "charges_of_unlike_sites_e": {"Cl1": -0.78, "Cl2": -0.76, "Cl3": -0.79, "Cl4": -0.79, "Cl5": -0.74, "Cl6": -0.77, "Cl7": -0.73, "Cl8": -0.77, "Cl9": -0.75, "Cl10": -0.76}, "mean_basin_volumes_Å3": {"Ce": 20.7, "C": 14.5, "Cl": 28.3}}, "ground_state": {"method": "r²SCAN+U", "program": "our DFT code", "energy_above_hull_meV_per_atom": 0, "magnetic_order": "ferrimagnetic", "kind_of_order_is_decided_in_this_method": false}, "notes_on_the_results": {"notes": ["The remaining notes are on the crystal's structure and ground state.", "The crystal's relaxation moved far from the starting structure.", "The magnetic order is undecided, since the lowest states are too close to rank with confidence."]}, "run_times": {"this_property": ["Our DFT code, r²SCAN+U single point with Bader charges (32 atoms, 75 k-points, spin-polarised): 29 min on 16 vCPUs (AMD EPYC)."]}}